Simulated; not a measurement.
{"formula": "Cs3PbGe2Br9", "space_group": "P-3m1", "property": "Bader charges", "method": {"name": "r²SCAN+rVV10, with Bader's analysis of the density", "program": "our DFT code", "known_error": "In our tests on over 100 crystals, our DFT code's and VASP's mean charges of an element differed by 0.01 e in the median, and by about 0.3 e at most, in perchlorates, where our DFT code's match a calculation with all the electrons."}, "notes": ["A Bader charge is not an oxidation state: in a salt it's usually smaller, and in an alloy it also counts how the atoms share the space.", "Our own script averages the atoms' charges, and gives any maximum of the density on a bond between two like atoms of a non-metal or metalloid to those atoms.", "The values leave out spin–orbit coupling.", "The remaining notes are on the crystal's structure and ground state.", "The ground state's two gaps alone don't show whether spin–orbit coupling has inverted the bands.", "Without spin–orbit coupling, the gap in r²SCAN+rVV10 of a compound of Pb, Bi or Po can be far wider than the real one, as it is in PbTe and Bi₂Te₃.", "With spin–orbit coupling a gap in r²SCAN+rVV10 is usually too narrow, unless the bands are inverted, so it needn't be nearer the real one than the gap without."], "values": {"mean_charges_e": {"Cs": 0.87, "Pb": 1.16, "Ge": 1.01, "Br": -0.64}, "mean_basin_volumes_Å3": {"Cs": 41.1, "Pb": 23.6, "Ge": 16.7, "Br": 38.9}}, "structure": {"cell": {"a": 7.94, "c": 9.739}, "sites": [["Cs", "1a", 0, 0, 0], ["Cs", "2d", "1/3", "2/3", 0.3289], ["Pb", "1b", 0, 0, 0.5], ["Ge", "2d", "1/3", "2/3", 0.8425], ["Br", "3e", 0.5, 0, 0], ["Br", "6i", 0.1732, 0.8268, 0.6761]], "relaxed_in": "r²SCAN+rVV10", "starting_structure": "a calculated one from the Alexandria database"}, "ground_state": {"method": "r²SCAN+rVV10", "program": "our DFT code", "energy_above_hull_meV_per_atom": 18, "magnetic_order": "none"}, "run_times": {"this_property": ["Our DFT code, r²SCAN+rVV10 single point with Bader charges (15 atoms, 100 k-points): 17 s on 16 vCPUs (Intel Xeon)."]}}